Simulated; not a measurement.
{"formula": "Ag2OF", "space_group": "Imma", "property": "magnetic ground state among collinear orders", "method": {"name": "r²SCAN", "program": "dft", "known_error": "On oxides and halides that come out as metals without a U in our tests, it told rightly whether a magnet has a net moment or is an antiferromagnet in 25 of 44, and gave moments to 32 of 38 that have no magnetic order. Its competing phases and elements may have used any of our builds. Put on one zero, their energies agreed within 0.13 meV per atom in nine of ten, but about one magnetic run in fifty ended in another state."}, "notes": ["The moments are spins alone, and a site's is that within a sphere whose radius is about 0.4 of its atom's shortest bond.", "A label such as Ag1 counts that element's sites, in the structure's order.", "Without a U, r²SCAN can turn an insulating oxide or halide with moments into a metal.", "r²SCAN can give a metal moments that are too large, or that the real one lacks, and can choose the wrong order."], "caution": "Some of these results are doubtful; see the notes after them.", "values": {"magnetic_order": "antiferromagnetic", "kind_of_order_is_decided_in_this_method": true, "net_moment_μB_per_formula_unit": 0.0, "site_moments_μB": {"Ag1": [0.19, -0.19], "O": [0.14, -0.14]}, "list_of_orders": [{"order": "the ground state's order (spins opposed in half of the Ag1–Ag1 pairs at 3.25 Å, all at 4.28 Å and all at 4.78 Å)", "energy_meV_per_magnetic_atom": -9.3}, {"order": "no moments", "energy_meV_per_magnetic_atom": 0}]}, "structure": {"cell": {"a": 4.319, "b": 4.793, "c": 10.802}, "sites": [["Ag", "4e", 0, 0.25, 0.1415], ["Ag", "4e", 0, 0.25, 0.6567], ["O", "4e", 0, 0.25, 0.3399], ["F", "4e", 0, 0.25, 0.9418]], "relaxed_in": "r²SCAN", "starting_structure": "a calculated one from the Alexandria database"}, "ground_state": {"method": "r²SCAN", "program": "dft", "energy_above_hull_meV_per_atom": 73}, "notes_on_the_results": {"notes": ["By their coarse meshes of k-points, the list's energies can be several meV off.", "Spins are opposed in half of the Ag1–Ag1 pairs at 3.19 Å and in half at 3.88 Å. The spins form (110) layers 1.6 Å apart, two up and two down. The pairs that O bridges at over 140° are Ag–O–Ag at 4.32 Å (169°), all opposed.", "This is the lowest state found from ten collinear starts. The list's distances and energies, per magnetic atom, are from rougher runs with fewer k-points, on the structure to which parallel spins first relaxed. With the two compared states relaxed and with the full k-points, this state lies 4.9 meV per magnetic atom below the state without moments. The atoms that count as magnetic here are half of the Ag.", "In its magnetic order, a distortion strains the crystal by up to 0.2% and shifts atoms by up to 0.01 Å, which is averaged out in the structure that is given."]}}